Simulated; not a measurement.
{"formula": "SrAgAu2Zn", "space_group": "I-4m2", "property": "relaxed structure and formation energy", "method": {"name": "r²SCAN", "program": "dft", "known_error": "On alloys and other crystals with few anions or none in our tests, it missed measured formation enthalpies by 0.05 eV per atom and volumes by 1.5% on average. Its competing phases and elements may have used any of our builds. Put on one zero, their energies agreed within 0.13 meV per atom in nine of ten, but about one magnetic run in fifty ended in another state."}, "notes": ["A learned potential took the relaxation's first steps, and DFT finished it. No distortion of lower symmetry was looked for, except any that an order of spins or orbitals brings, so the crystal may be unstable against one.", "The values with spin–orbit coupling rest on a further run, with no atom moved. All the others leave it out.", "The hull is built from a list of measured and predicted phases of these elements, in the same method. Most of those were relaxed by a learned potential and then loosely by DFT, which in a few left the potential's cell as it was.", "In our tests the cohesive energies of 22 transition metals missed by 0.4 eV per atom on average, and a compound carries its elements' errors in proportion.", "The states at the Fermi level are averaged over about 0.1 eV.", "The formation energy is relative to fcc Sr (ferromagnetic in r²SCAN, unlike the real metal; the moments lower that metal by about 8 meV per Sr atom), fcc Ag, fcc Au and hcp Zn.", "Our list of phases has no other structure of this formula, so none was compared."], "values": {"formation_energy_eV_per_atom": -0.459, "energy_above_hull_meV_per_atom": 57, "cohesive_energy_eV_per_atom": 3.06, "band_gap_eV": 0.0, "states_at_fermi_level_per_eV_per_atom": 0.38, "unenhanced_sommerfeld_coefficient_mJ_per_K2_per_mol_of_atoms": 0.9, "density_g_per_cm3": 9.82, "volume_Å3_per_atom": 22.15, "magnetic_order": "none", "formation_energy_with_spin_orbit_eV_per_atom": -0.464, "band_gap_with_spin_orbit_eV": 0.0, "states_at_fermi_level_with_spin_orbit_per_eV_per_atom": 0.38, "dimensions_of_bonding": 3, "is_polar": false, "nearest_neighbours_Å": {"Ag–Au": 2.72, "Au–Zn": 2.72, "Sr–Au": 3.3}, "neighbours": {"Sr": "8 Au at 3.30 Å, 4 Ag at 3.74 Å and 4 Zn at 3.74 Å", "Ag": "4 Au at 2.72 Å, 4 Zn at 3.00 Å and 4 Sr at 3.74 Å", "Au": "2 Ag at 2.72 Å, 2 Zn at 2.72 Å, 1 Au at 2.73 Å and 4 Sr at 3.30 Å", "Zn": "4 Au at 2.72 Å, 4 Ag at 3.00 Å and 4 Sr at 3.74 Å"}, "lowest_mixture_of_other_formulas": [{"formula": "SrAu2Zn2", "space_group": "I4/mmm", "share_of_atoms": 0.5, "formation_energy_eV_per_atom": -0.558, "structure_is_from": "OQMD"}, {"formula": "SrAu2", "space_group": "Imma", "share_of_atoms": 0.3, "formation_energy_eV_per_atom": -0.793, "structure_is_from": "the Materials Project"}, {"formula": "Ag", "share_of_atoms": 0.2}], "energy_above_that_mixture_meV_per_atom": 57}, "structure": {"cell": {"a": 4.243, "c": 12.302}, "sites": [["Sr", "2a", 0, 0, 0], ["Ag", "2c", 0, 0.5, 0.25], ["Au", "4e", 0, 0, 0.3889], ["Zn", "2d", 0, 0.5, 0.75]], "relaxed_in": "r²SCAN", "before_relaxation": {"source": "a calculated one from the Alexandria database", "space_group": "I-4m2", "cell": {"a": 4.216, "c": 12.835}, "sites": [["Sr", "2a", 0, 0, 0], ["Ag", "2c", 0, 0.5, 0.25], ["Au", "4e", 0, 0, 0.3913], ["Zn", "2d", 0, 0.5, 0.75]]}}, "notes_on_the_results": {"notes": ["No lower state came from starting with parallel spins."]}, "run_times": {"relaxation_and_ground_state": ["The learned potential PET-MAD, first guess at the structure, which DFT may not use (5 atoms): 12 s on 4 vCPUs (AMD EPYC).", "r²SCAN single point, 5 runs (5 atoms): from 7 s (288 k-points, light settings) to 20 s (800 k-points) on 4 vCPUs (AMD EPYC), summing to 59 s.", "r²SCAN relaxation (5 atoms, 400 k-points, 5 steps): 18 s on 4 vCPUs (AMD EPYC).", "r²SCAN single point with band energies (5 atoms, 400 k-points, bands at 184 k-points): 26 s on 4 vCPUs (AMD EPYC).", "r²SCAN single point with density of states (5 atoms, 243 k-points, 1,944-point k-mesh for the density of states): 18 s on 4 vCPUs (AMD EPYC).", "r²SCAN+SOC single point with density of states (5 atoms, 243 k-points, 1,944-point k-mesh for the density of states): 18 s on 16 vCPUs (AMD EPYC).", "Together these used 14 vCPU-minutes."]}}